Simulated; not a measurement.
{"title": "HF splitting its H–F bond, from starts over AlF and O, on bare amorphous Al₂O₃ (after 1 HF)", "sort": "a cation's further halogenation", "process": "chemical etching, by neutral molecules or atoms in a vacuum, with no ions, light or solvent", "equation": "*AlF + HF(g) → *AlF–F + H (on 1 O)", "notation": "A star marks an atom that is bound to the rest of the solid, a dot a dangling bond, and (g) one molecule or atom in the gas. A cation is written with every halogen that touches it, shared ones included, and without its other anions, so that isn't its valence.", "surface": "bare amorphous Al₂O₃. The surface had already been through *Al + *O + HF(g) → *Al–F + *O–H. Each earlier step gave the lowest such product that a search found, whatever its barrier.", "molecules": ["HF, hydrogen fluoride"], "series": [{"series": "A molecule parts over two of the surface's atoms (the etchant: HF; the proton's relay: none; the earlier steps: 1 × HF on one cation; the atoms to which its halves are drawn: a cation and O)", "what_changes": "the surface and its site", "here": "bare amorphous Al₂O₃; Al and O"}, {"series": "A molecule parts over two of the surface's atoms (the etchant: HF; the proton's relay: none; the surface: bare amorphous Al₂O₃; the atoms to which its halves are drawn: Al and O; the earlier steps' gas: HF)", "what_changes": "the number of earlier steps on that atom", "here": "1"}, {"series": "A molecule parts over two of the surface's atoms (the etchant: HX; the proton's relay: none; the surface: bare amorphous Al₂O₃; the earlier steps: 1 × HX on one Al; the atoms to which its halves are drawn: Al and O)", "what_changes": "the halogen X", "here": "F"}], "method": {"slab": "The slab was cut from a glass that the learned potential PET-MAD-S 1.6 quenched from the melt, and that r²SCAN+rVV10 relaxed to zero stress. Its lower part is held, and carries three split water molecules. That potential placed the water, and annealed the slab, and r²SCAN+rVV10 then chose among several forms. For this record DFT relaxed all but the 52 held atoms of the slab's 101 (Al₃₆H₇O₅₇F), in a periodic cell of 10.36 by 10.70 Å at 90° (1.11 nm²) that is 25 Å high. The cell's sides and the held atoms' places were set beforehand, with our DFT code, another plane-wave PAW code.", "dft": "Plane-wave PAW DFT in VASP 6.6.1, with a cutoff of 500 eV, the Γ point alone, Gaussian smearing of 0.01 eV and a dipole correction. Each gas is one molecule in a box, at the same cutoff. The PAW datasets are VASP's Al, F_GW_new, H_GW and O_GW_new, whose projectors are applied in real space on slabs. Structures were converged on r²SCAN+rVV10's own forces, to 0.03 eV/Å unless a doubt says otherwise, by our optimiser, in which a learned potential only chooses the next point. Each energy is then a single point from a fresh start, with its total moment held at a whole number. Where a closed shell on a slab had orbitals that polarise easily, or a narrow gap, a start with opposed moments was tried too, and a triplet if that won, if the gap was narrow or, in r²SCAN+rVV10, if one atom had filled and empty levels close together. A molecule with a small gap was tried at other total moments. Other methods began from r²SCAN+rVV10's moments, and on a slab kept an open shell's total. The lowest state is given, and that search can miss a lower one. The values in HSE06-D3(BJ), rev-vdW-DF2 and RPBE are such single points on r²SCAN+rVV10's structures, and not those methods' own minima or saddles. RPBE has no dispersion term, so can put a state that dispersion binds, as it does a large adsorbed molecule, far too high. Short launches in RPBE start each run, seed its spins, and print the charges of r²SCAN+rVV10's orbitals, which they then hold still. Their energies and forces, of which VASP can warn, aren't used. HSE06's exact exchange is on VASP's coarser grid (PRECFOCK = Fast), which by an estimate puts about 1% of such cases off by 0.02 to 0.05 eV, or over 10% of a small value.", "search": "Paths were searched with the potential PET-MAD (PET-MAD-S 1.6, learned from r²SCAN without spin), with D3(BJ) added. From 3 choices of reacting atoms it relaxed 96 poses with the bonds half made, tried to climb from 10 of them to saddles, and drove the bonds from 10 other starts, and found 7 paths, repeats included. The choices were of these sorts: over two bonded atoms; over two atoms that aren't bonded. 5 of the lowest paths were then tried in DFT. The record gives one that runs downhill from the gas if there is one, and otherwise the lowest, preferring those without side reactions. Each saddle has a negative curvature in DFT, and was followed down on both sides. A lower path, or another reaction altogether, may exist. Any barrier between the gas and the path's start wasn't searched for in DFT. Beside those counts, a second search from 30 new starts, with another learned potential, offered DFT two further paths. The path that is given came from it.", "zero_point_terms": "They are harmonic, from the vibrations of 9 atoms at and around the reacting bonds, with all the others held. DFT's are from central differences of 0.03 Å, which soften the turning of an X–H, so that a free H₂'s or HF's reads up to about 200i cm⁻¹. "}, "known_errors": ["This sort of step hasn't been checked against measurements. Where 17 saddles from the same search were set against experiments, mostly for small molecules on silicon and metals, r²SCAN+rVV10's energy from the gas was off by 0.38 eV on average (70% of their mean size), and too low in 16. These checks, and any counts of repeated searches, are from calculations in our DFT code, another code. The quickest 26 of 28 steps that were searched afresh in both codes had the same sort of outcome, though in one a search found only a part of the path. Their r²SCAN+rVV10 barriers and other energies differed by a mean 0.018 eV (under 2%), and by at most 0.05 eV but for two reaction energies (0.13 and 0.28 eV), whose searches probably found different products. The other 2 weren't compared.", "In a random 44 steps with a whole barrier, a harder search from another seed moved that by a mean 0.04 eV (3%), and lowered no highest saddle by over 0.05 eV, but in two it found only a barrier 0.3 or 0.5 eV (5 or 48%) higher. Of eight with a partial or stray path, it lowered one by 1.05 eV (75% of those barriers' mean). Of 11 with no barrier, it gave a saddle in one. ", "Energies are electronic ones, extrapolated to no smearing, with no zero-point, thermal or entropy terms and no spin–orbit coupling. They hold for this slab and coverage, and the slab's size wasn't varied for this case.", "A surface that earlier steps prepared may not be in its lowest form. "], "doubts": ["This is one patch of 1.1 nm² of one glass, whose sites differ from each other and from other patches'."], "reacting_bonds": {"mechanism_searched": "The molecule's F goes to Al. Its H is drawn towards O, but may end elsewhere.", "site_and_mechanism": "over two bonded atoms", "bonds_to_form": ["Al88–F102"], "bonds_to_break": ["F102–H103"], "pairs_that_the_search_drew_together": ["O82–H103"], "bonds_free_to_break_or_stay": ["Al88–O82"]}, "outcome": "One saddle was found on the path.", "values": [{"quantity": "barrier", "definition": "The energy of the saddle less that of the adsorbed complex. The path itself starts 0.20 eV above the latter, and no barrier between those two was calculated.", "eV": {"r²SCAN+rVV10": 0.33, "HSE06-D3(BJ)": 0.27, "rev-vdW-DF2": 0.34, "RPBE": 0.24}, "agreement": "The slab's 3 methods with dispersion span 0.07 eV, or 21% of r²SCAN+rVV10's value.", "zero_point_term_to_add_eV": {"r²SCAN+rVV10": -0.04}}, {"quantity": "saddle's energy from the gas", "definition": "The energy of the saddle less that of the reactants apart. It's negative where the saddle lies below the gas's level.", "eV": {"r²SCAN+rVV10": -0.68, "HSE06-D3(BJ)": -0.58, "rev-vdW-DF2": -0.59, "RPBE": -0.25}, "agreement": "The slab's 3 methods with dispersion agree on the sign, and span 0.10 eV, or 15% of r²SCAN+rVV10's value. RPBE, without dispersion, has the same sign as r²SCAN+rVV10.", "zero_point_term_to_add_eV": {"r²SCAN+rVV10": 0.03}}, {"quantity": "reverse barrier", "definition": "The energy of the saddle less that of the path's end.", "eV": {"r²SCAN+rVV10": 0.54, "HSE06-D3(BJ)": 0.52, "rev-vdW-DF2": 0.47, "RPBE": 0.5}, "agreement": "The slab's 3 methods with dispersion span 0.07 eV, or 13% of r²SCAN+rVV10's value.", "zero_point_term_to_add_eV": {"r²SCAN+rVV10": -0.1}}, {"quantity": "adsorption energy", "definition": "The energy of the adsorbed complex less that of the reactants apart. It's negative where the gas binds, before it reacts. Only places near the reacting sites were searched.", "eV": {"r²SCAN+rVV10": -1.01, "HSE06-D3(BJ)": -0.84, "rev-vdW-DF2": -0.93, "RPBE": -0.49}, "agreement": "The slab's 3 methods with dispersion agree on the sign, and span 0.17 eV, or 17% of r²SCAN+rVV10's value. RPBE, without dispersion, has the same sign as r²SCAN+rVV10.", "zero_point_term_to_add_eV": {"r²SCAN+rVV10": 0.07}}, {"quantity": "reaction energy", "definition": "The energy of the path's end less that of the reactants apart. It's negative where the step releases energy. The product is the minimum in which this path ends, and may not be the lowest.", "eV": {"r²SCAN+rVV10": -1.21, "HSE06-D3(BJ)": -1.1, "rev-vdW-DF2": -1.06, "RPBE": -0.75}, "agreement": "The slab's 3 methods with dispersion agree on the sign, and span 0.15 eV, or 12% of r²SCAN+rVV10's value. RPBE, without dispersion, has the same sign as r²SCAN+rVV10.", "zero_point_term_to_add_eV": {"r²SCAN+rVV10": 0.13}}], "rate_constants": {"about": "log₁₀ of rates in s⁻¹ over one saddle at one site, by harmonic transition-state theory. Each takes its method's energies, and r²SCAN+rVV10's quantum vibrations of the atoms that the zero-point terms cover, with those under 50 cm⁻¹ raised to that. The spread is that of the methods with dispersion. It isn't the whole error, since tunnelling, other paths, anharmonic motion and the other atoms' entropy are left out. None is given where a barrier is too low for the theory, or from a molecule that the method binds by under 3kT. They haven't been checked against measurements, and aren't rates of growth or etching.", "tables": [{"of": "From the adsorbed complex over the saddle. The molecule can desorb instead, so this doesn't rank gases by how readily they react.", "rates": [{"celsius": 25, "log10_per_second": {"r²SCAN+rVV10": 7.7, "HSE06-D3(BJ)": 8.8, "rev-vdW-DF2": 7.6, "RPBE": 9.3}, "spread_in_decades": 1.2}, {"celsius": 250, "log10_per_second": {"r²SCAN+rVV10": 9.9, "HSE06-D3(BJ)": 10.5, "rev-vdW-DF2": 9.8, "RPBE": 10.8}, "spread_in_decades": 0.7}, {"celsius": 600, "log10_per_second": {"r²SCAN+rVV10": 11.1, "HSE06-D3(BJ)": 11.4, "rev-vdW-DF2": 11.0, "RPBE": 11.6}, "spread_in_decades": 0.4}]}, {"of": "Backwards from the path's end over the saddle.", "rates": [{"celsius": 25, "log10_per_second": {"r²SCAN+rVV10": 5.2, "HSE06-D3(BJ)": 5.4, "rev-vdW-DF2": 6.3, "RPBE": 5.8}, "spread_in_decades": 1.1}, {"celsius": 250, "log10_per_second": {"r²SCAN+rVV10": 8.4, "HSE06-D3(BJ)": 8.6, "rev-vdW-DF2": 9.1, "RPBE": 8.8}, "spread_in_decades": 0.7}, {"celsius": 600, "log10_per_second": {"r²SCAN+rVV10": 10.1, "HSE06-D3(BJ)": 10.2, "rev-vdW-DF2": 10.5, "RPBE": 10.3}, "spread_in_decades": 0.4}]}]}, "notes": ["A separate search over sites and conformers found no product of this equation alone that lies more than 0.05 eV below this path's."], "states": {"about": "All of these are r²SCAN+rVV10's, unless a key names another method. An atom's number is its place in the cell, and a bonded neighbour is any atom within about 1.3 times the sum of the covalent radii, which at a saddle can be a mere contact. Energies count from the surface before the step, with any arriving gas far away. An imaginary wavenumber is from DFT's curvature along a direction that the optimiser's model gave, so its size is roughly a lower limit. Stiff vibrations are the harmonic ones above 1300 cm⁻¹, of the atoms around the reacting bonds alone. A slab's gap and edges are those of the whole thin slab at its k-points, surface states and underside included, so they aren't the material's own. Where a molecule has no bound empty level, its LUMO is a state of its box. The dipole is the whole cell's, and is positive where its positive end is on top. Bader's charges are from VASP's smooth valence density, in basins that critic2 found, and in tests lay up to 0.23 e from those of our DFT code (about 6% of Si's, and 10% of H's). ", "in_order": [{"state": "the surface before the step", "is": "a minimum", "lengths_Å": {"Al88–O82": 1.71}, "stiff_vibrations_per_cm": [3813], "bonded_neighbours_Å": {"O82": "Al88 1.71, Al73 1.71", "Al88": "F100 1.66, O82 1.71, O61 1.79, O71 1.83"}, "bader_charges_e": {"O82": -1.63, "Al88": 2.5}, "gap_eV": {"r²SCAN+rVV10": 4.4, "HSE06-D3(BJ)": 5.47}, "band_edges_from_the_vacuum_eV": {"r²SCAN+rVV10": {"highest_filled": -7.47, "lowest_empty": -3.07}, "HSE06-D3(BJ)": {"highest_filled": -8.33, "lowest_empty": -2.86}}, "dipole_e_Å": -0.74, "angles_deg": {"Al88–O82–Al73": 133}}, {"state": "the arriving gas", "is": "a molecule of HF", "lengths_Å": {"F102–H103": 0.92}, "stiff_vibrations_per_cm": [4055], "bonded_neighbours_Å": {"F102": "H103 0.92", "H103": "F102 0.92"}, "bader_charges_e": {"F102": -0.77, "H103": 0.77}, "homo_lumo_gap_eV": {"r²SCAN+rVV10": 9.72, "HSE06-D3(BJ)": 10.73}}, {"state": "the adsorbed complex", "is": "a minimum off the path, the lowest that was found with the gas whole, which may lie at another site", "energy_eV": -1.01, "lengths_Å": {"F102–H103": 1.02, "F102–Al63": 2.04, "H103–O85": 1.52}, "stiff_vibrations_per_cm": [2323, 3814], "bonded_neighbours_Å": {"Al63": "O79 1.78, O66 1.79, O52 1.80, O48 1.89, F102 2.04", "O85": "Al83 1.75, Al73 1.79", "F102": "H103 1.02, Al63 2.04", "H103": "F102 1.02"}, "bader_charges_e": {"Al63": 2.51, "O85": -1.61, "F102": -0.83, "H103": 0.76, "sum over the atoms from the gas": -0.07}, "gap_eV": {"r²SCAN+rVV10": 4.42, "HSE06-D3(BJ)": 5.49}, "dipole_e_Å": -0.75, "other_bonds_since_the_reactants": "Al63–F102 formed"}, {"state": "the path's start", "is": "a minimum", "energy_eV": -0.81, "lengths_Å": {"Al88–F102": 2.9, "F102–H103": 1.0, "O82–H103": 1.48, "Al88–O82": 1.75}, "other_bonds_since_the_reactants": "Al63–O77 formed"}, {"state": "the saddle", "is": "a saddle", "energy_eV": -0.68, "lengths_Å": {"Al88–F102": 2.25, "F102–H103": 1.1, "O82–H103": 1.26, "Al88–O82": 1.78}, "angles_deg": {"H103–F102–Al88": 65, "O82–Al88–F102": 67}, "imaginary_wavenumber_per_cm": 252, "stiff_vibrations_per_cm": [1744, 3750], "bonded_neighbours_Å": {"O82": "Al73 1.73, Al88 1.78", "Al88": "F100 1.65, F102 2.25, O82 1.78, O61 1.82, O71 1.83", "F102": "H103 1.10, Al88 2.25", "H103": "F102 1.10"}, "bader_charges_e": {"O82": -1.57, "Al88": 2.51, "F102": -0.81, "H103": 0.69, "sum over the atoms from the gas": -0.11}, "gap_eV": {"r²SCAN+rVV10": 4.42, "HSE06-D3(BJ)": 5.5}, "dipole_e_Å": -1.01, "other_bonds_since_the_reactants": "Al63–O77 formed"}, {"state": "the path's end", "is": "a minimum", "energy_eV": -1.21, "lengths_Å": {"Al88–F102": 1.75, "F102–H103": 1.99, "O82–H103": 0.97, "Al88–O82": 1.9}, "stiff_vibrations_per_cm": [3678, 3743], "bonded_neighbours_Å": {"O82": "H103 0.97, Al73 1.77, Al88 1.90", "Al88": "F100 1.67, F102 1.75, O71 1.87, O82 1.90, O61 1.94", "F102": "Al88 1.75", "H103": "O82 0.97"}, "bader_charges_e": {"O82": -1.5, "Al88": 2.52, "F102": -0.86, "H103": 0.67, "sum over the atoms from the gas": -0.19}, "gap_eV": {"r²SCAN+rVV10": 4.39, "HSE06-D3(BJ)": 5.48}, "dipole_e_Å": -1.1, "other_bonds_since_the_reactants": "Al63–O77 formed"}]}, "structures": {"about": "Positions in Å of the reacting groups and the atoms that hold them, with the vacuum along +z. The minima and saddles are r²SCAN+rVV10's. The slab is periodic in its plane, so two bonded atoms may be printed a cell apart.", "the path's start": "O61 0.76 5.60 14.81; O71 -1.51 6.78 16.09; Al73 2.68 8.36 14.79; O82 1.15 8.13 15.59; Al88 0.31 6.70 16.14; F100 0.81 6.13 17.60; F102 -0.73 9.39 16.50; H103 0.13 9.08 16.10", "the saddle": "O61 0.72 5.65 14.85; O71 -1.58 6.70 16.12; Al73 2.75 8.36 14.74; O82 1.20 8.15 15.48; Al88 0.24 6.81 16.17; F100 0.86 6.20 17.58; F102 -0.39 8.83 16.93; H103 0.46 8.85 16.23", "the path's end": "O61 0.71 5.77 14.84; O71 -1.60 6.62 16.17; Al73 2.86 8.33 14.70; O82 1.31 8.17 15.55; Al88 0.24 6.84 16.39; F100 1.15 5.88 17.40; F102 -0.24 8.19 17.39; H103 1.08 8.94 16.09"}, "run_times": ["search for the lowest product with the learned potential PET-MAD and D3(BJ), 2 runs (101 to 103 atoms): 395 to 438 s each on 16 vCPUs (AMD EPYC, Intel Xeon).", "r²SCAN+rVV10 relaxation in VASP, with the learned potential PET-MAD choosing the steps, 9 runs (99 to 103 atoms): 214 to 625 s each on 32 vCPUs (AMD EPYC, Intel Xeon).", "r²SCAN+rVV10 single point in VASP, after a rough start in RPBE, 12 runs (99 to 103 atoms): 176 to 251 s each on 32 vCPUs (AMD EPYC, Intel Xeon).", "r²SCAN+rVV10 relaxation of a molecule in VASP, with the learned potential PET-MAD choosing the steps (2 atoms): 112 s on 8 vCPUs (AMD EPYC).", "r²SCAN+rVV10 single point of a molecule in VASP, after a rough start in RPBE (2 atoms): 94 s on 8 vCPUs (AMD EPYC).", "relaxations with the learned potential PET-MAD and D3(BJ) (101 atoms): 432 s on 8 vCPUs (AMD EPYC).", "search for the step's paths with the learned potential PET-MAD and D3(BJ) (103 atoms): 1,693 s on 16 vCPUs (AMD EPYC).", "starts for a second search with the learned potential PET-MAD and D3(BJ) (103 atoms): 319 s on 8 vCPUs (AMD EPYC).", "searches for saddles and their ends with a learned potential, and not DFT (103 atoms): 136 s on one shared H100.", "single points on a second search's paths with the learned potential PET-MAD and D3(BJ) (103 atoms): 127 s on 4 vCPUs (Intel Xeon).", "r²SCAN+rVV10 search for saddles and their ends in VASP, with the learned potential PET-MAD choosing the steps (103 atoms): 3,826 s on 32 vCPUs (Intel Xeon).", "rev-vdW-DF2 single point of a molecule in VASP, after a rough start in RPBE (2 atoms): 34 s on 8 vCPUs (AMD EPYC).", "RPBE single point of a molecule in VASP, after a rough start in RPBE (2 atoms): 20 s on 8 vCPUs (AMD EPYC).", "HSE06-D3(BJ) single point of a molecule in VASP, after a rough start in RPBE (2 atoms): 30 s on 8 vCPUs (AMD EPYC).", "rev-vdW-DF2 single point in VASP, after a rough start in RPBE, 4 runs (101 to 103 atoms): 125 to 176 s each on 16 vCPUs (AMD EPYC, Intel Xeon).", "RPBE single point in VASP, after a rough start in RPBE, 4 runs (101 to 103 atoms): 85 to 119 s each on 16 vCPUs (AMD EPYC, Intel Xeon).", "HSE06-D3(BJ) single point in VASP, after a rough start in RPBE, 4 runs (101 to 103 atoms): 194 to 384 s each on 32 vCPUs (AMD EPYC, Intel Xeon).", "r²SCAN+rVV10 force constants by finite differences in VASP, 4 runs (101 to 103 atoms): 2,162 to 3,000 s each on 32 vCPUs (AMD EPYC, Intel Xeon).", "r²SCAN+rVV10 force constants by finite differences in VASP (2 atoms): 263 s on 8 vCPUs (AMD EPYC)."]}